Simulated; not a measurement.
{"formula": "Ca6Bi2AsP", "space_group": "P2_1/c", "property": "relaxed structure and formation energy", "method": {"name": "r²SCAN+rVV10", "program": "our DFT code", "known_error": "On compounds with a large volume per atom in our tests, it missed measured formation enthalpies by 0.06 eV per atom and volumes by 1.7% on average. Its competing phases and elements may have used one too. Put on one zero, their energies agreed within 0.13 meV per atom in nine of ten, but about one magnetic run in fifty ended in another state."}, "notes": ["A learned potential took the relaxation's first steps, and DFT finished it. No distortion of lower symmetry was looked for, except any that an order of spins or orbitals brings, so the crystal may be unstable against one.", "The values with spin–orbit coupling rest on a further run, with no atom moved. All the others leave it out. In our tests on six compounds, our DFT code and VASP differed by 0.01 eV per atom on average in the coupling's effect on the formation energy.", "The hull is built from a list of measured and predicted phases of these elements, in the same method. Most of those were relaxed by a learned potential and then loosely by DFT, which in a few left the potential's cell as it was.", "Without spin–orbit coupling, which lowers free atoms of Tl, Pb, Bi and Po, the cohesive energy is too high.", "A label such as Ca1 counts that element's sites, in the structure's order.", "Our list of phases has no other structure of this formula, so none was compared.", "Without spin–orbit coupling, the gap in r²SCAN+rVV10 of a compound of Pb, Bi or Po can be far wider than the real one, as it is in PbTe and Bi₂Te₃.", "With spin–orbit coupling a gap in r²SCAN+rVV10 is usually too narrow, so it needn't be nearer the real one than the gap without."], "structure": {"cell": {"a": 7.514, "b": 7.875, "c": 13.065, "beta": 125.12}, "sites": [["Ca", "4e", 0.1447, 0.0444, 0.2525], ["Ca", "4e", 0.2504, 0.6944, 0.054], ["Ca", "4e", 0.3635, 0.1993, 0.0547], ["Bi", "4e", 0.2678, 0.0653, 0.7499], ["As", "2a", 0, 0, 0], ["P", "2d", 0.5, 0, 0.5]], "relaxed_in": "r²SCAN+rVV10", "before_relaxation": {"source": "a calculated one from the Alexandria database", "space_group": "P2_1/c", "cell": {"a": 7.584, "b": 7.913, "c": 13.188, "beta": 125.11}, "sites": [["Ca", "4e", 0.1488, 0.041, 0.2529], ["Ca", "4e", 0.2507, 0.695, 0.0526], ["Ca", "4e", 0.3612, 0.2005, 0.0533], ["Bi", "4e", 0.2672, 0.0639, 0.7498], ["As", "2a", 0, 0, 0], ["P", "2d", 0.5, 0, 0.5]]}}, "values": {"formation_energy_eV_per_atom": -1.218, "energy_above_hull_meV_per_atom": 6, "cohesive_energy_eV_per_atom": 3.72, "band_gap_eV": 1.3, "gap_is_direct": true, "least_direct_gap_eV": 1.3, "density_g_per_cm3": 4.01, "volume_Å3_per_atom": 31.62, "magnetic_order": "none", "formation_energy_with_spin_orbit_eV_per_atom": -1.205, "band_gap_with_spin_orbit_eV": 1.02, "least_direct_gap_with_spin_orbit_eV": 1.02, "dimensions_of_bonding": 3, "is_polar": false, "nearest_neighbours_Å": {"Ca–P": 2.79, "Ca–As": 2.84, "Ca–Bi": 3.2}, "neighbours": {"Ca1": "1 P at 2.79 Å, 1 As at 2.84 Å (P–Ca–As 143°) and 2 Bi at 3.20 and 3.22 Å [CaPAsBi₂, with angles of 91 to 143°]", "Ca2": "1 P at 2.81 Å, 1 As at 2.88 Å and 3 Bi (1 at 3.22, 1 at 3.55 and 1 at 3.76 Å)", "Ca3": "1 P at 2.83 Å, 1 As at 2.86 Å (P–Ca–As 146°) and 3 Bi (1 at 3.22, 1 at 3.55 and 1 at 3.77 Å)", "Bi": "8 Ca at 3.20 to 3.77 Å [1 more Ca at 4.52 Å]", "As": "6 Ca (2 at 2.84, 2 at 2.86 and 2 at 2.88 Å) [AsCa₆ octahedron, angles 87 to 93°]", "P": "6 Ca (2 at 2.79, 2 at 2.81 and 2 at 2.83 Å) [PCa₆ octahedron, angles 87 to 93°]"}, "shortest_distances_of_other_pairs_Å": {"Ca–Ca": 3.86}, "lowest_mixture_of_other_formulas": [{"formula": "Ca3BiP", "space_group": "Pnma", "share_of_atoms": 0.5, "formation_energy_eV_per_atom": -1.223, "structure_is_from": "OQMD"}, {"formula": "Ca3BiAs", "space_group": "Pmmn", "share_of_atoms": 0.5, "formation_energy_eV_per_atom": -1.224, "structure_is_from": "Alexandria"}], "energy_above_that_mixture_meV_per_atom": 6}, "notes_on_the_results": {"notes": ["The formation energy is relative to fcc Ca, rhombohedral Bi, grey As and black P (measured enthalpies usually start from red P or else from white P, which lies higher).", "No moments survive from a start with parallel spins.", "The band gap is direct, at Γ."]}, "run_times": {"relaxation_and_ground_state": ["The learned potential PET-MAD, first guess at the structure, which DFT may not use (20 atoms): 12 s on 4 vCPUs (Intel Xeon).", "Our DFT code, r²SCAN+rVV10 single point, 2 runs (20 atoms): 15 s (18 k-points, spin-polarised) and 15 s (72 k-points) on 16 vCPUs (AMD EPYC).", "Our DFT code, r²SCAN+rVV10 single point (20 atoms, 12 k-points): 15 s on 4 vCPUs (AMD EPYC).", "Our DFT code, r²SCAN+rVV10 relaxation (20 atoms, 18 k-points, 5 steps): 14 s on 16 vCPUs (AMD EPYC).", "Our DFT code, r²SCAN+rVV10 single point with band energies, 2 runs (20 atoms, 18 k-points): 10 s (bands at 5 k-points) and 71 s (bands at 53 k-points) on 16 vCPUs.", "Our DFT code, r²SCAN+rVV10+SOC single point with band energies, 2 runs (20 atoms, 12 k-points): 23 s (bands at 11 k-points) and 35 s (with a search for the band edges over many further k-points) on 16 vCPUs (AMD EPYC).", "Together these used 51 vCPU-minutes."]}}